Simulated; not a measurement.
{"material": "amorphous Sn₆₇Si₂₅W₈ oxide", "nominal_atomic_percent": {"O": 67.53, "Si": 8.12, "Sn": 21.75, "W": 2.6}, "how_its_cells_were_made": "The learned potential PET-MAD-S 1.6 cooled 6 melts of about 101 atoms (starting temperature 3400 to 3800 K) at 76 to 83 K/ps, with its pressure corrected to DFT's, to 45% of their starting temperature, and then to 300 K in a few ps. VASP, in r²SCAN+rVV10 without spin, then relaxed each glass's atoms and volume at 0 K. Springs kept the hot anions from pairing. So fast a quench leaves more disorder than a real glass has, and the composition may really crystallise or unmix.", "cell": "Number 4 of 6. One cell's values scatter about the glass's.", "atoms_in_the_cell": {"O": 68, "Si": 9, "Sn": 22, "W": 2}, "structure": {"method": "A learned potential's quench, last relaxed in r²SCAN+rVV10 by our DFT code.", "cubic_cell_side_angstrom": 11.006, "positions_angstrom": {"O": [[1.83, 3.43, 5.06], [10.91, 4.59, 6.16], [1.37, 8.44, 8.97], [0.39, 5.16, 3.43], [0.67, 9.83, 3.95], [1.52, 4.65, 0.99], [8.87, 1.1, 8.9], [2.89, 2.33, 2.9], [8.17, 6.14, 5.93], [10.89, 2.57, 0.14], [0.5, 7.52, 5.03], [9.68, 5.2, 1.3], [9.88, 0.12, 0.01], [3.29, 3.08, 0.03], [9.32, 0.03, 3.01], [1.54, 0.73, 1.06], [1.53, 4.63, 9.09], [3.43, 10.62, 2.59], [10.65, 7.86, 2.37], [8.51, 6.47, 3.25], [4.0, 0.26, 7.82], [5.83, 6.8, 4.08], [6.15, 4.16, 10.82], [9.37, 8.87, 4.53], [5.1, 3.22, 8.72], [2.48, 2.21, 7.31], [5.85, 5.78, 7.3], [2.11, 6.85, 2.59], [6.41, 9.46, 10.8], [8.96, 9.12, 9.55], [6.53, 4.16, 5.06], [4.94, 8.45, 1.76], [6.8, 0.09, 3.63], [6.35, 1.51, 6.6], [4.41, 5.65, 1.2], [2.25, 6.91, 10.91], [4.26, 5.67, 9.32], [6.72, 4.9, 2.14], [0.14, 2.36, 2.77], [6.18, 1.02, 9.92], [3.33, 7.97, 4.41], [7.51, 9.0, 2.13], [2.36, 9.41, 6.47], [2.17, 6.17, 6.53], [2.2, 9.33, 0.47], [3.9, 8.69, 9.55], [7.73, 0.46, 1.11], [6.56, 10.11, 8.3], [10.38, 7.34, 7.62], [1.46, 0.27, 9.23], [3.99, 0.28, 0.07], [4.67, 10.64, 4.97], [8.32, 3.65, 6.96], [8.35, 6.38, 9.27], [8.54, 2.95, 2.1], [6.68, 6.88, 0.54], [5.51, 2.08, 1.92], [4.29, 2.25, 4.93], [8.91, 4.14, 4.34], [0.03, 10.68, 6.77], [10.65, 7.01, 10.71], [3.68, 5.33, 4.08], [8.44, 0.1, 6.14], [10.12, 1.84, 5.28], [2.12, 0.77, 5.04], [10.84, 2.41, 7.95], [6.69, 8.73, 5.81], [4.02, 4.23, 6.8]], "Si": [[6.38, 8.41, 1.03], [2.71, 2.22, 4.48], [4.89, 4.79, 8.16], [10.81, 8.41, 3.84], [2.79, 10.73, 1.02], [2.45, 8.36, 10.18], [7.97, 4.57, 5.7], [7.79, 10.59, 2.47], [5.96, 5.42, 0.77]], "Sn": [[6.45, 10.56, 6.3], [10.86, 3.52, 4.46], [5.2, 2.38, 10.99], [1.83, 6.06, 4.51], [4.92, 10.36, 9.45], [4.13, 6.98, 2.8], [7.68, 7.57, 4.67], [5.12, 5.45, 5.45], [7.88, 10.77, 10.07], [10.85, 1.24, 9.63], [9.74, 1.48, 1.53], [2.85, 5.04, 10.52], [2.82, 9.86, 4.5], [1.89, 0.23, 7.31], [4.54, 2.15, 7.08], [4.99, 0.93, 3.37], [1.22, 7.84, 7.08], [9.01, 1.85, 7.05], [10.11, 10.84, 5.0], [1.26, 3.86, 7.36], [0.51, 6.33, 1.44], [1.64, 2.68, 1.35]], "W": [[9.64, 7.47, 9.3], [8.49, 4.77, 2.52]]}}, "density": {"method": "The volume that VASP's r²SCAN+rVV10 gave after the learned potential's quench.", "known_error": "It was 4% from the measured density (root mean square) in 45 oxide glasses and dense films.", "g_per_cm3": 5.38}, "thermal_conductivity": {"method": "Calculated by the harmonic theory of Allen and Feldman, in r²SCAN+rVV10 without spin, by our plane-wave PAW DFT code. That relaxed the cell's atoms again at its volume, to 0.003 eV/Å, and found its force constants by perturbation theory, at 500 eV and Γ. They were interpolated to 4×4×4 wavevectors, with the long-ranged forces of the Born charges. A mode's diffusivity sums its couplings to the others by the heat flux, and we gave that sum's delta function a Gaussian's standard deviation of 1.2 meV, which is four spacings of the lower half of the modes. The modes have Bose–Einstein statistics, and the structure is frozen at every temperature. Anharmonicity, the long free paths of sound waves, any electrons' heat and a film's interfaces are left out.", "known_error": "It usually reads low, and it failed its check on films. For about 55 bulk oxide glasses at room temperature, it gave a median 0.8 of the measured value, and 0.65 to 1.1 for eight in ten. About a quarter of those were measured as diffusivities, which we multiplied by our own heat capacities. For 19 oxide and nitride films the median was 0.8 too, but that range was 0.5 to 1.6, and it predicted the changes between one laboratory's films no better than assuming none. In–Zn and In–Ga–Zn oxides read 0.45 to 0.75, and no oxide of Hf or Zr could be checked. Other temperatures are nearly unchecked, and the cold values can be much lower still, as Si₃N₄'s was at 100 K.", "cautions": ["Some of these results are doubtful; see the notes after them."], "at_300_k_w_per_m_k": 0.609, "along_x_y_and_z_at_300_k_w_per_m_k": [0.617, 0.592, 0.619], "by_temperature_w_per_m_k": {"100 K": 0.348, "150 K": 0.454, "200 K": 0.525, "250 K": 0.574, "300 K": 0.609, "400 K": 0.655, "500 K": 0.681, "600 K": 0.698}, "notes_on_the_results": {"cautions": ["In this cell, some interpolated modes away from Γ are imaginary, and are left out."]}}, "dielectric_response": {"method": "Perturbation theory in r²SCAN+rVV10 by our DFT code, on a shifted 2×2×2 mesh, with the ions' part from the harmonic modes at Γ. One soft mode can dominate that part in a cell.", "known_error": "These weren't themselves checked against measurements. In 356 oxide cells both constants were a median 2% above those of a method in VASP, whose static constant erred by about 25% against measured oxides. That one was 1.6 to 1.8 times too high for five of nine films with much La or Zr, and only 0.4 to 0.6 of the four highest measured constants, those of Nb₂O₅, SrTa₂O₆, LaLuO₃ and a bismuth borate.", "electronic_dielectric_constant": 3.57, "static_dielectric_constant": 16.7, "mean_born_charges_e": {"O": -1.91, "Si": 3.35, "Sn": 4.08, "W": 4.86}}, "run_times": ["r²SCAN+rVV10 relaxation, perturbation theory with a field and Allen–Feldman sums in our DFT code (101 atoms): 574 s on 16 vCPUs (AMD EPYC)."]}